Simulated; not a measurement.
{"formula": "Al(TeO3)F", "space_group": "P2_1/c", "property": "quasiparticle band gap", "method": {"name": "G₀W₀ from r²SCAN, without phonons or spin–orbit coupling, but for the values that name the coupling", "program": "dft", "known_error": "In our tests on 25 oxides such as SnO₂, CaO and LaAlO₃, G₀W₀ from r²SCAN missed 12 measured band gaps by 0.4 eV on average, either way, and lay 0.3 above 13 edges of absorption."}, "notes": ["For the gap with spin–orbit coupling, each band edge is moved as the coupling moves it in r²SCAN.", "Excitons absorb light below this gap: by some tens of meV in a covalent semiconductor, by up to several tenths of an eV in an oxide, and by 1 to 4 eV where molecular ions or separate groups, such as NO₂⁻ or VO₄³⁻, hold them.", "The DFT code gives the quasiparticle levels, and our own scripts extrapolate them in plane waves and k-points and interpolate them onto a denser mesh of k-points.", "Coordinates of k are in the reciprocal axes of the conventional cell."], "structure": {"cell": {"a": 5.051, "b": 4.874, "c": 12.365, "beta": 106.39}, "sites": [["Al", "4e", 0.1043, 0.2466, 0.0669], ["Te", "4e", 0.3225, 0.1925, 0.8316], ["O", "4e", 0.0752, 0.0758, 0.696], ["O", "4e", 0.1102, 0.0627, 0.9296], ["O", "4e", 0.4507, 0.1245, 0.1504], ["F", "4e", 0.226, 0.5596, 0.0105]], "relaxed_in": "r²SCAN", "starting_structure": "a guess, made by putting other elements into another crystal's structure, and relaxing or resizing it with learned potentials"}, "values": {"band_gap_eV": 6.52, "gap_type": "direct, or nearly so", "valence_top_at": "near k = (0, 0.42, 0)", "conduction_bottom_at": "near k = (0, 0.42, 0)", "least_direct_gap_eV": 6.52, "numerical_error_eV": 0.08, "quasiparticle_weight_at_valence_top": 0.79, "quasiparticle_weight_at_conduction_bottom": 0.83, "gap_between_the_same_states_in_r²SCAN_eV": 4.61, "gap_between_the_same_states_with_bare_exchange_eV": 12.8, "band_gap_with_spin_orbit_eV": 6.41, "gap_type_with_spin_orbit": "indirect, but nearly direct", "conduction_bottom_with_spin_orbit_at": "zone-boundary point k = (0, 0.5, 0.5)", "least_direct_gap_with_spin_orbit_eV": 6.42}, "ground_state": {"method": "r²SCAN", "program": "dft", "energy_above_hull_meV_per_atom": 0, "band_gap_eV": 4.61, "band_gap_with_spin_orbit_eV": 4.5, "magnetic_order": "none"}, "notes_on_the_results": {"notes": ["Other k-points, in another valley or along a flat band, lie so near an edge in energy that whether the gap is direct is too close to tell. Taken at face value, the conduction band is about as high at a point near k = (0.21, 0, 0.08) as at a point near k = (0, 0.42, 0).", "On 18 k-points, with the screening and the empty bands cut off at 100 eV, G₀W₀'s gap is an unconverged 6.21 eV. Extrapolating the mesh, from 9 and 18 points, changes that by 0.00 eV. Extrapolating the basis, by runs with harder PAW files and cutoffs of up to 260 eV on a coarser mesh, and by a remainder that is fitted to higher cutoffs in small cells, changes it by +0.31 eV. An edge lies between the mesh's points, where the correction is interpolated. The numerical error is about ±0.08 eV, mostly from the basis."]}, "run_times": {"this_property": ["G₀W₀@r²SCAN quasiparticle energies with their ground state, 3 runs (24 atoms): from 21 s (4 k-points, 751 bands, 100 eV screening cutoff) to 62 s (9 k-points, 751 bands, 100 eV screening cutoff) on 4 vCPUs (Intel Xeon), summing to 2.2 min.", "G₀W₀@r²SCAN quasiparticle energies with their ground state, 2 runs (24 atoms): 20 s (18 k-points, 751 bands, 100 eV screening cutoff) and 59 s (4 k-points, 1,510 bands, 165 eV screening cutoff) on 16 vCPUs (Intel Xeon).", "G₀W₀@r²SCAN quasiparticle energies with their ground state (24 atoms, 4 k-points, 2,884 bands, 260 eV screening cutoff): 61 s on 60 vCPUs (Intel Xeon).", "r²SCAN single point with band energies, 2 runs (24 atoms, 32 k-points): 11 s (bands at 3 k-points) and 20 s (bands at 9 k-points) on 4 vCPUs (Intel Xeon).", "r²SCAN+SOC single point with band energies (24 atoms, 32 k-points, with a search for the band edges over many further k-points): 15 s on 16 vCPUs (Intel Xeon).", "Together these used 97 vCPU-minutes."]}}